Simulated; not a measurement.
{"formula": "Ba6PdSb2", "space_group": "P-62m", "property": "electric field gradients and quadrupole couplings", "method": {"name": "r²SCAN+rVV10", "program": "our DFT code", "known_error": "In our tests on 74 crystals, none a known magnet or with a U, 83 quadrupole couplings lay typically 10% from the measured ones, but small ones can be far off, and in four salts with nearly degenerate d orbitals Fe's Mössbauer splittings were mostly 1.6 to 3 times too large."}, "notes": ["The gradients are for atoms at rest. Vzz is the tensor's principal value of largest size. A coupling is the size of eQVzz/h, for the isotope's tabulated quadrupole moment Q (Stone, IAEA, INDC(NDS)-0833, 2021). A site's number counts its element's sites in the structure's order.", "Spin–orbit coupling is left out, which can move the gradients at and beside Sb. In our tests it moved some heavy elements' by next to nothing, and Bi's in Bi₂Se₃ by over half.", "The gradient at Pd is what is left of large parts that cancel. In our repeats of gradients over 0.3 × 10²¹ V/m² that passed our other checks, our DFT code's and VASP's sizes differed by over a quarter at 3 of 36 sites of Pd and 12 of 55 of Pt.", "The gradients are those of the magnetic state, whose order, uneven filling of the orbitals or slight distortion can give a site a gradient or an asymmetry that the structure's symmetry forbids. Where it makes a site's atoms differ, the largest is given. An NQR line leaves out the hyperfine field of that order, which would split it."], "caution": "Some of these results are doubtful; see the notes after them.", "values": {"sites": {"Ba1": {"Vzz_1e21_V_per_m2": 10.7, "asymmetry": 0.57, "isotope": "137Ba", "quadrupole_coupling_size_MHz": 61.3, "highest_NQR_line_MHz": 32.3}, "Ba2": {"Vzz_1e21_V_per_m2": -2.6, "asymmetry": 0.14, "isotope": "137Ba", "quadrupole_coupling_size_MHz": 14.9, "highest_NQR_line_MHz": 7.45}, "Pd": {"Vzz_1e21_V_per_m2": 11.7, "asymmetry": 0.0, "isotope": "105Pd", "quadrupole_coupling_size_MHz": 186, "highest_NQR_line_MHz": 55.8}, "Sb": {"Vzz_1e21_V_per_m2": -1.61, "asymmetry": 0.0, "Vzz_axis": "along c", "isotope": "121Sb", "quadrupole_coupling_size_MHz": 21.1, "highest_NQR_line_MHz": 6.33}}}, "structure": {"cell": {"a": 9.108, "c": 4.974}, "sites": [["Ba", "3f", 0.4249, 0, 0], ["Ba", "3g", 0.7546, 0, 0.5], ["Pd", "1a", 0, 0, 0], ["Sb", "2d", "1/3", "2/3", 0.5]], "relaxed_in": "r²SCAN+rVV10", "starting_structure": "a calculated one from the Alexandria database"}, "ground_state": {"method": "r²SCAN+rVV10", "program": "our DFT code", "energy_above_hull_meV_per_atom": 79, "magnetic_order": "ferromagnetic", "kind_of_order_is_decided_in_this_method": false}, "notes_on_the_results": {"notes": ["By Löwdin's projections, Sb's p orbital along the axis of Vzz holds 1.33 electrons, and the two across it 1.28 each on average. These counts move charge from anions to cations, so they compare only between sites with like neighbours, and to about 0.03 electron. In our tests an imbalance of under 0.2 electron followed the gradient poorly.", "At Ba1, Ba2 and Pd, a coarser mesh of k-points may change the gradient by up to a quarter, or by 0.04 × 10²¹ V/m² where it is small.", "The remaining notes are on the crystal's structure and ground state.", "The magnetic order is undecided, since the lowest states are too close to rank with confidence. DFT often gives a metal weak moments that the real one lacks, so this one's may not be real."]}, "run_times": {"this_property": ["Our DFT code, r²SCAN+rVV10 single point with electric field gradients, 2 runs (9 atoms, spin-polarised): 79 s (637 k-points) and 2.8 min (1,377 k-points) on 16 vCPUs (AMD EPYC).", "Our DFT code, r²SCAN+rVV10 single point (9 atoms, 360 k-points, spin-polarised): 1.7 min on 16 vCPUs (AMD EPYC).", "Together these used 93 vCPU-minutes."]}}